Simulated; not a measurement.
{"formula": "CuWO4", "space_group": "P2/c", "property": "surface energy and band edges", "of": {"face": "(1 0 0)", "termination": "half a plane of Cu, with O at 1.16 Å beneath it as cut"}, "method": {"name": "r²SCAN on a slab, with HSE06 for the band edges that are marked so", "program": "dft", "known_error": "Magnets with a gap are untested, and on ten faces of other crystals ionisation energies were on average 0.8 eV too low in r²SCAN and 0.4 eV off in HSE06, and up to 1.7 and 1.1 too low."}, "notes": ["The slab was started in the crystal's magnetic order, and no other was tried at the face.", "The moments are sizes, for each element's outermost atoms, however deep those lie. Each is within a sphere whose radius is about 0.4 of its atom's shortest bond, so a change in that bond at the face changes the value by that alone.", "The cut leaves half of one plane on each side, and a face that ends in a whole plane can have very different values.", "The cut breaks 21.5 Cu–O (1.96 to 2.37 Å) bonds per nm², for the two new faces together.", "The slab's atoms weren't shaken in DFT, so any distortion that orders the orbitals at the face may have been missed. In our tests with a U on six faces whose ions have a choice of orbitals, shaking lowered two surface energies, by 12 and 23%.", "The slab is bare and stoichiometric. A learned potential (PET-OMat) chose its cut and starting positions, from which r²SCAN relaxed it, with its middle held. A reconstruction may have been missed.", "The values leave out spin–orbit coupling.", "The remaining notes are on the crystal's structure and ground state.", "r²SCAN can choose the wrong magnetic order, or give one to a crystal that really has none."], "caution": "Some of these results are doubtful; see the notes after them.", "structure": {"cell": {"a": 4.684, "b": 5.508, "c": 5.075, "beta": 95.3}, "sites": [["Cu", "2e", 0, 0.1641, 0.25], ["W", "2f", 0.5, 0.6853, 0.25], ["O", "4g", 0.2495, 0.1089, 0.8691], ["O", "4g", 0.2804, 0.3924, 0.4205]], "relaxed_in": "r²SCAN", "starting_structure": "a calculated one from the Materials Project", "slab": {"atoms": 120, "thickness_A": 23.3, "surface_cell": {"a": 5.07, "b": 11.02, "gamma": 90.0}}}, "values": {"surface_energy_J_per_m2": 0.82, "ionisation_energy_eV": 6.52, "electron_affinity_eV": 5.55, "ionisation_energy_hse06_eV": 7.82, "electron_affinity_hse06_eV": 4.43, "gap_at_face_eV": 0.97, "tensile_surface_stress_averaged_over_directions_N_per_m": -2.0, "outer_atoms_move_out_from_slab_middle_A": {"Cu": -0.78}, "moment_within_spheres_of_topmost_atoms_μB": {"Cu": 0.63}, "their_moment_within_spheres_in_the_crystal_μB": {"Cu": 0.68}}, "ground_state": {"method": "r²SCAN", "program": "dft", "energy_above_hull_meV_per_atom": 16, "magnetic_order": "antiferromagnetic"}, "notes_on_the_results": {"notes": ["Relaxing forms new Cu–O bonds of 2.04 Å in place of severed ones.", "It moves Cu atoms by up to 1.0 Å, so the values are of a face that has rearranged, and may no longer end as it was cut.", "The remaining notes are on the crystal's structure and ground state.", "Another structure of this formula, a measured one (COD 2101692) in space group P-1, lies 11 meV per atom below the crystal.", "Without a U, the gap in r²SCAN of a compound with moments on an open d shell can be several times too narrow."]}, "run_times": {"this_property": ["The learned potential PET-OMat, first guess at the structure, which DFT may not use (24 atoms): 9 s on 4 vCPUs (AMD EPYC).", "The learned potential PET-OMat, screening and relaxations of candidate slabs, 4 runs: from 2.7 min (at most 96 atoms, 1 face) to 10 min (at most 200 atoms, 5 faces) on 16 vCPUs (AMD EPYC), summing to 23 min.", "r²SCAN relaxation in a fixed cell, 6 runs (10 k-points, spin-polarised, cell with vacuum): from 87 s (72 atoms, 6 steps) to 3.7 min (120 atoms, 6 steps) on 16 vCPUs (AMD EPYC), summing to 14 min.", "r²SCAN single point, 12 runs (spin-polarised): from 18 s (24 atoms, 120 k-points) to 3.0 min (120 atoms, 12 k-points, cell with vacuum) on 16 vCPUs, summing to 17 min.", "r²SCAN single point with band energies, 4 runs (spin-polarised): from 12 s (24 atoms, 72 k-points, bands at 1 k-point) to 5.6 min (120 atoms, 12 k-points, bands at 22 k-points, cell with vacuum) on 16 vCPUs (AMD EPYC), summing to 16 min.", "r²SCAN single point with band energies (24 atoms, 30 k-points, bands at 1 k-point, spin-polarised): 17 s on 4 vCPUs (AMD EPYC).", "HSE06 single point with band energies (24 atoms, 30 k-points, bands at 3 k-points, spin-polarised): 48 s on 16 vCPUs (AMD EPYC).", "HSE06 single point, 3 runs (72 atoms, 8 k-points, spin-polarised, cell with vacuum): 80 min to 1.8 h each on 32 vCPUs (AMD EPYC), summing to 4.6 h.", "Together these used 165 vCPU-hours.", "These runs were for 3 cuts of its faces together."]}}